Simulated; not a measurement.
{"material": "amorphous Ti₆₉Pb₁₈Si₁₃ oxide", "family": "optical oxide films and glasses", "design": {"base": "Ti", "second": "Si", "second_percent": 13, "third": "Pb", "third_percent": 18, "fourth": null, "fourth_percent": 0}, "nominal_atomic_percent": {"O": 64.54, "Pb": 6.38, "Si": 4.61, "Ti": 24.47}, "method": "One cell of this glass, which learned potentials quenched from the melt and DFT then relaxed. One cell's values scatter about the glass's. Springs kept the hot anions from pairing. So fast a quench leaves more disorder than a real glass has, and the composition may really crystallise or unmix. VASP then calculated the cells in r²SCAN+rVV10 at one k-point, without spin. A cell counts as relaxed if no force is over 0.15 eV/Å. A learned potential proposes how the ions follow a strain or a field, and directions in which it slides are pinned. That can leave one cell's modulus a fifth too high. The moduli are Voigt's averages, an upper bound. Neighbours are counted within 1.32 times the cation's usual distance to its three nearest anions, and their means are over the cations. The mean bond length averages each kind of bond's median. The formation energy is from the elements' crystals and molecules, whose runs had their own cutoff and k-meshes, with no correction. The electrons' responses are plain r²SCAN's. The spectrum is of independent electrons on a finer mesh, with the empty bands raised by HSE06's shift. Tauc's line is fitted where α is 30,000 to 200,000 per cm, and no gap is given where it ends well below the cells' lowest transitions. The index is at 633 nm, from ε∞ in a finite field, with that spectrum's dispersion.", "check_against_measurements": {"summary": "Against measurements on dense films and bulk glasses of oxides and oxynitrides, this method's mean error, and its root-mean-square error in a change, were: density 1% low and 5% (45 cases); Young's modulus 18% low and 21% (29 cases); index 1% high and 3% (34 cases); dielectric constant κ 3% low and 37% (76 cases); Tauc gap 13% low and 23% (31 cases, and 1 with no value). Over amorphous materials of all sorts, they were 1% high and 2% for 50 bond lengths, and 1% high and 13% for 53 coordination numbers. No formation energy or thermal conductivity was compared.", "properties": {"density": {"bar": "met", "least_change_taken_as_resolved": "12%"}, "Young's modulus": {"bar": "missed, with an error in a change of 21% (23% among films), against a bar of 11% and 64% for predicting no change", "least_change_taken_as_resolved": "26%"}, "refractive index": {"bar": "missed, with an error in a change of 4.1% among films, against a bar of 3.5% and 19% for predicting no change", "least_change_taken_as_resolved": "7%"}, "dielectric constant κ": {"bar": "missed, with an error in a change of 37% (45% among films), against a bar of 15% and 90% for predicting no change", "least_change_taken_as_resolved": "57%"}, "Tauc gap": {"bar": "missed, with an error in a change of 23%, against a bar of 9% and 39% for predicting no change", "least_change_taken_as_resolved": "26%"}, "mean bond length": {"bar": "missed, with an error in a change of 2.7% among films, against a bar of 2% and 22% for predicting no change", "least_change_taken_as_resolved": "4%"}, "mean coordination number": {"bar": "missed, with an error in a change of 13% (15% among films), against a bar of 10% and 69% for predicting no change", "least_change_taken_as_resolved": "17%"}}}, "atoms_in_the_cell": {"O": 64, "Pb": 6, "Si": 5, "Ti": 24}, "density_g_per_cm3": 4.35, "youngs_modulus_gpa": 69.297, "mean_coordination": 5.286, "mean_bond_length_angstrom": 2.026, "formation_energy_ev_per_atom": -2.997, "bulk_modulus_gpa": 51.53, "shear_modulus_gpa": 27.157, "failures": [], "structure_from_the_learned_potential": {"cubic_cell_side_angstrom": 11.023, "positions_angstrom": {"O": [[8.83, 10.888, 9.833], [6.363, 1.375, 5.239], [6.463, 2.176, 2.198], [4.055, 10.359, 4.922], [5.467, 8.174, 1.607], [10.274, 7.447, 8.032], [9.599, 4.806, 7.36], [4.711, 0.721, 2.933], [0.601, 3.481, 1.973], [1.051, 2.798, 6.967], [0.145, 0.42, 5.853], [8.555, 0.227, 5.998], [8.396, 8.649, 2.027], [2.402, 0.467, 6.706], [0.435, 7.466, 10.65], [1.659, 3.476, 10.739], [3.197, 3.633, 8.517], [0.917, 8.256, 2.122], [5.121, 8.186, 9.862], [4.265, 5.6, 5.265], [5.625, 7.75, 4.367], [6.333, 1.19, 10.473], [1.681, 5.945, 6.252], [1.877, 9.473, 9.921], [10.388, 4.741, 10.948], [8.457, 6.679, 5.706], [6.637, 9.936, 4.113], [8.495, 1.242, 3.39], [10.309, 4.919, 4.983], [0.681, 4.734, 8.505], [8.718, 1.695, 0.575], [7.264, 6.574, 3.003], [7.455, 7.846, 7.904], [3.906, 10.304, 8.747], [3.973, 8.177, 6.374], [4.142, 10.556, 0.48], [0.763, 9.54, 7.734], [8.175, 3.319, 9.366], [3.018, 7.792, 0.591], [6.939, 10.677, 1.67], [9.831, 6.919, 3.225], [9.114, 4.088, 2.979], [6.711, 4.66, 4.529], [10.234, 9.745, 4.106], [4.591, 5.739, 7.969], [1.413, 3.703, 4.803], [1.439, 5.782, 1.281], [6.309, 6.218, 10.908], [3.582, 2.112, 5.029], [6.245, 10.189, 6.76], [2.369, 7.212, 8.364], [7.563, 4.146, 0.831], [1.928, 1.216, 9.364], [3.972, 2.13, 0.532], [4.655, 5.66, 2.271], [7.949, 8.632, 10.559], [7.147, 1.318, 7.91], [10.568, 2.545, 9.182], [10.819, 1.974, 4.144], [3.766, 5.492, 10.538], [2.075, 0.549, 3.867], [5.522, 3.86, 9.491], [10.101, 10.155, 1.304], [8.148, 5.855, 9.302]], "Pb": [[9.276, 9.703, 7.872], [4.796, 1.514, 8.751], [1.572, 9.614, 5.379], [5.275, 3.566, 5.984], [8.795, 6.341, 1.021], [1.846, 1.319, 0.725]], "Si": [[1.461, 7.362, 0.882], [7.037, 0.561, 6.487], [3.666, 0.738, 4.162], [4.163, 4.744, 9.187], [0.785, 4.433, 0.673]], "Ti": [[4.614, 6.615, 0.759], [2.149, 10.738, 8.347], [5.183, 1.013, 1.018], [1.415, 3.028, 8.852], [8.015, 1.486, 9.821], [8.439, 10.142, 0.652], [9.929, 4.19, 9.151], [10.942, 3.692, 3.663], [8.166, 2.753, 1.946], [8.696, 5.791, 4.163], [8.814, 6.531, 7.512], [9.811, 0.427, 4.67], [0.505, 4.629, 6.445], [3.706, 9.28, 10.341], [6.834, 7.618, 9.62], [0.949, 8.009, 8.927], [5.535, 5.9, 3.899], [5.272, 9.2, 5.539], [6.749, 0.648, 3.428], [3.392, 6.52, 6.786], [10.235, 8.751, 2.61], [6.671, 8.47, 2.817], [1.505, 1.827, 5.397], [7.042, 4.566, 10.194]]}}, "structure_relaxed_by_dft": {"cubic_cell_side_angstrom": 11.072, "positions_angstrom": {"O": [[8.75, 10.931, 9.984], [6.404, 1.331, 5.264], [6.499, 2.183, 2.224], [4.044, 10.381, 4.921], [5.559, 8.16, 1.633], [10.319, 7.498, 8.055], [9.66, 4.838, 7.424], [4.725, 0.718, 2.937], [0.608, 3.528, 1.982], [1.084, 2.826, 7.003], [0.146, 0.447, 5.887], [8.593, 0.146, 6.017], [8.426, 8.673, 2.114], [2.402, 0.49, 6.732], [0.468, 7.524, 10.665], [1.653, 3.501, 10.778], [3.217, 3.672, 8.57], [0.916, 8.307, 2.093], [5.159, 8.228, 9.918], [4.234, 5.629, 5.296], [5.687, 7.712, 4.449], [6.343, 1.351, 10.556], [1.684, 5.956, 6.294], [1.906, 9.533, 9.943], [10.445, 4.776, 10.985], [8.476, 6.642, 5.748], [6.602, 9.952, 4.065], [8.523, 1.246, 3.43], [10.378, 4.907, 5.028], [0.698, 4.743, 8.55], [8.797, 1.857, 0.596], [7.332, 6.519, 3.097], [7.535, 7.923, 7.965], [3.926, 10.35, 8.747], [3.959, 8.22, 6.368], [4.235, 10.628, 0.412], [0.792, 9.596, 7.75], [8.228, 3.353, 9.426], [3.047, 7.852, 0.583], [7.005, 10.797, 1.628], [9.94, 6.992, 3.279], [9.174, 4.163, 3.001], [6.496, 4.451, 4.413], [10.33, 9.84, 4.098], [4.605, 5.807, 8.001], [1.447, 3.694, 4.814], [1.458, 5.831, 1.253], [6.317, 6.231, 10.947], [3.591, 2.088, 5.034], [6.265, 10.192, 6.753], [2.38, 7.26, 8.377], [7.587, 4.211, 0.853], [1.959, 1.234, 9.409], [3.942, 2.163, 0.598], [4.631, 5.693, 2.266], [7.986, 8.58, 10.648], [7.191, 1.272, 7.953], [10.643, 2.547, 9.223], [10.852, 1.991, 4.155], [3.783, 5.538, 10.575], [2.068, 0.558, 3.878], [5.549, 3.907, 9.503], [10.118, 10.184, 1.297], [8.139, 5.897, 9.326]], "Pb": [[9.299, 9.77, 7.984], [4.849, 1.526, 8.772], [1.592, 9.625, 5.417], [5.225, 3.496, 5.979], [8.839, 6.361, 1.013], [1.807, 1.365, 0.738]], "Si": [[1.482, 7.416, 0.858], [7.079, 0.518, 6.518], [3.67, 0.712, 4.159], [4.188, 4.8, 9.216], [0.794, 4.473, 0.67]], "Ti": [[4.63, 6.651, 0.761], [2.167, 10.803, 8.383], [5.184, 1.065, 1.038], [1.457, 3.037, 8.884], [8.041, 1.533, 9.95], [8.414, 10.101, 0.68], [10.002, 4.185, 9.196], [11.033, 3.705, 3.698], [8.192, 2.835, 1.984], [8.862, 5.863, 4.157], [8.856, 6.563, 7.549], [9.86, 0.444, 4.698], [0.519, 4.647, 6.497], [3.745, 9.345, 10.353], [6.859, 7.626, 9.656], [0.966, 8.065, 8.935], [5.495, 5.84, 3.916], [5.288, 9.222, 5.528], [6.781, 0.661, 3.429], [3.41, 6.558, 6.793], [10.299, 8.847, 2.599], [6.714, 8.393, 2.908], [1.511, 1.816, 5.427], [7.064, 4.59, 10.236]]}}, "run_times": ["melt and quench on the learned potential PET-MAD-S 1.6 (with VASP's single points, to correct its pressure), 6 runs (99 to 101 atoms): 6,029 to 6,378 s each on 4 vCPUs (AMD EPYC).", "r²SCAN+rVV10 relaxation in VASP, 6 runs (99 to 101 atoms): 450 to 2,088 s each on 16 vCPUs (AMD EPYC, Intel Xeon).", "r²SCAN response to a field in VASP, 4 runs (99 to 101 atoms): 1,035 to 2,300 s each on 16 vCPUs (AMD EPYC, Intel Xeon).", "r²SCAN response to a field in VASP (again, by damped steps, as the Born charges had missed their sum rule), 3 runs (99 to 101 atoms): 1,893 to 3,087 s each on 16 vCPUs (AMD EPYC, Intel Xeon).", "r²SCAN+rVV10 force constants in VASP, 4 runs (99 to 101 atoms): 722 to 1,254 s each on 16 vCPUs (AMD EPYC).", "r²SCAN+rVV10 elastic constants in VASP, 6 runs (99 to 101 atoms): 1,809 to 3,287 s each on 16 vCPUs (AMD EPYC).", "HSE06 levels in VASP, 4 runs (99 to 101 atoms): 219 to 478 s each on 16 vCPUs (AMD EPYC).", "r²SCAN optical spectrum in VASP, 4 runs (99 to 101 atoms): 820 to 1,565 s each on 16 vCPUs (AMD EPYC)."]}